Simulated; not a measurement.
{"formula": "K2Zn(CN)4", "space_group": "Fd-3m", "property": "the elastic constants, and the bulk, shear and Young's moduli", "method": {"name": "small strains, starting from the crystal as relaxed in PBEsol", "program": "our DFT code", "run_in": "PBEsol", "as_run": ["Our DFT code strained the relaxed crystal, in PBEsol."], "in_general": "The cell is strained slightly along each independent direction, its atoms are relaxed, and the elastic constants are read from the stresses, in the ground state's own method and magnetic order. The moduli are Hill's means for a dense polycrystal at 0 K. They say how a perfect crystal gives at first, and nothing of when it yields or breaks. Our DFT code, VASP or ABINIT gives the forces and stresses, and our own scripts fit the constants to them. Outside our DFT code they also relax the atoms, and they correct VASP's stress for its cutoff."}, "notes": ["Our DFT code strained the relaxed crystal, in PBEsol."], "structure": {"origin_choice": 2, "cell": {"a": 12.466}, "sites": [["K", "16c", 0, 0, 0], ["Zn", "8b", 0.375, 0.375, 0.375], ["C", "32e", 0.2833, 0.2833, 0.2833], ["N", "32e", 0.2292, 0.2292, 0.2292]], "relaxed_in": "PBEsol", "starting_structure": "a calculated one from the Materials Project"}, "values": {"bulk_modulus_in_GPa": 18, "shear_modulus_in_GPa": 5, "Young's_modulus_in_GPa": 13}, "notes_on_the_results": {"notes": ["Elastic constants in GPa (atoms relaxed under strains of about 1%): C₁₁ = 26.0, C₁₂ = 13.7, C₄₄ = 3.8.", "A polycrystal, by Hill's mean: bulk modulus 17.8 GPa, shear modulus 4.6 GPa, Young's modulus 12.7 GPa, Poisson's ratio 0.38."]}, "run_times": {"this_calculation": ["Our DFT code, PBEsol relaxation in a fixed cell for the elastic constants, 2 runs (22 atoms, 4×4×4 k-mesh): 13 s (4 steps) and 19 s (5 steps) on 16 vCPUs.", "Our DFT code, PBEsol relaxation in a fixed cell for the elastic constants (22 atoms, 4×4×4 k-mesh, 1 step): 13 s on 4 vCPUs (Intel Xeon).", "Together these used 9.4 vCPU-minutes."]}}